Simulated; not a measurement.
{"material": "amorphous SiO₂/largely crystalline HfO₂ with an oxide layer of 75% B and 25% Hg", "family": "dipole layers between amorphous silica and largely crystalline hafnia", "design": {"dopant": "Hg", "codopant": "B", "share": 75}, "added_cations_1e14_per_cm2": {"B": 5.44, "Hg": 1.81}, "method": "Learned potentials made this structure. NEP89 quenched the two films, and PET-MAD relaxed them, and then, with every mass set to 25 u, melted the middle of the stack at 5000 K, held it at 3200 K for 4.5 ps, cooled it to 1400 K in 9 ps and then to 100 K, and relaxed it. r²SCAN at 500 eV (PAW, Γ point, dipole correction) then relaxed it for up to 12 steps, towards 0.12 eV/Å. Atoms tagged 0 stayed where the potentials put them, and those tagged 2 moved as one body. The undoped stacks' and crystalline oxides' values were calculated beforehand in the DFT code, with the same PAW files. A threshold shift is the vacuum step of a blank, which is the same stack with a layer of HfO₂, less this stack's.", "check_against_measurements": "This method missed its check: for six elements, differences between mean shifts were 0.32 V off, where 0.25 was allowed and predicting no change gives 0.44. That supports a large change's direction, and not its size. The other quantities are unchecked. No measured shift was compared for B. No measured shift was compared for Hg.", "limits": "There is no silicon channel, gate metal or fixed charge, and the layer was put at the interface by hand. The potentials have no explicit long-range electrostatics. PET-MAD's energies favour large dipoles more than r²SCAN's do, so it probably exaggerates differences between layers. The slab's free faces can set its gap. The melt's height is fixed by an assumed volume for each oxide, which the added thickness mostly repeats.", "note": "This is one small glass. Its step scatters from glass to glass by 0.6 to 1.2 V, depending on the layer, so only the mean of many is a prediction. A state's shares are as the DFT code divides it among the atoms, and another division would give other shares.", "zero_of_the_shifts": "The blank only adds HfO₂ to HfO₂, which should shift nothing, yet its vacuum step lies 0.26 ± 0.05 V from that of the stack with no layer, for an unknown cause. So the zero of these shifts is unsure by about that much, and those from the blank were mostly more negative than the measured ones.", "threshold_shift_of_all_cells_V": {"mean": -0.563, "standard_error": 0.1, "cells": 96, "mean_from_the_stack_with_no_layer": -0.303}, "r2SCAN": {"vacuum_step_hafnia_less_silica_eV": 0.382, "slab_gap_eV": 2.692, "highest_filled_state_shares": {"O": 0.96, "Si": 0.0, "Hf": 0.04, "B": 0.0, "Hg": 0.0}, "lowest_empty_state_shares": {"O": 0.48, "Si": 0.0, "Hf": 0.07, "B": 0.03, "Hg": 0.42}, "threshold_shift_V": -2.204, "largest_force_left_eV_per_angstrom": 0.082, "dopants": {"B": {"effective_coordination_number": 3.08, "oxygen_bond_angstrom": 1.383, "share_of_its_oxygens_on_Si": 0.38, "share_of_its_oxygens_on_Hf": 0.56}, "Hg": {"effective_coordination_number": 2.68, "oxygen_bond_angstrom": 2.127, "share_of_its_oxygens_on_Si": 0.17, "share_of_its_oxygens_on_Hf": 1.0}}, "Si_O_Si_bridges": 42, "oxygens_on_one_Si": 11, "O_O_bonds": 0}, "structure_from_the_learned_potentials": {"cell_angstrom": [10.5, 10.5, 29.0], "elements": "O O Si O O O O O O Si Si Si Si O O Si O Si O O O Si Si O O Si O O Si O O O O Si O Si Si O O Si O O O O O O O O Si O O O Si O O O O Si Si Si Si O Si Si O O O O O Si O O Hf O O Hf O Hf Hf O O O Hf Hf O O Hf O Hf O Hf O O O Hf O Hf O O O O O Hf O O O O O O O O O O O O O O O O Hf O O Hf Hf O O O Hf O O Hf Hf O O O Hf O O Hf Hf O Hf Hf Hf O O B B O Hg B O O B O B O O Hg O B O O", "tags": "1100100101001000111011101110101010011110011010010110010101100001001110102121212121212111222222121111122122221112111121111112112222112222122121221111111111111111111", "positions_angstrom": [[1.972, 3.386, 12.357], [4.223, 8.415, 10.087], [0.344, 5.976, 6.389], [9.718, 9.804, 5.578], [3.472, 4.391, 10.43], [4.152, 6.838, 8.076], [7.251, 0.693, 5.462], [8.233, 3.552, 11.389], [0.529, 8.757, 7.697], [4.694, 1.174, 11.9], [0.458, 9.596, 9.069], [3.5, 6.407, 6.649], [5.436, 5.057, 13.769], [6.832, 5.11, 6.939], [0.654, 3.058, 8.121], [5.507, 4.121, 6.808], [7.225, 10.227, 9.942], [8.726, 7.277, 12.629], [8.104, 5.52, 9.369], [6.113, 8.684, 8.082], [3.039, 1.954, 9.023], [4.875, 3.678, 9.932], [7.578, 4.945, 10.768], [4.323, 5.068, 6.192], [6.707, 8.22, 15.606], [1.489, 7.265, 12.863], [4.069, 4.92, 12.972], [5.189, 3.599, 8.316], [1.572, 1.884, 8.669], [5.562, 2.706, 5.936], [2.436, 8.436, 12.233], [8.28, 10.356, 7.666], [6.127, 0.522, 12.414], [6.818, 10.139, 8.349], [4.544, 0.043, 5.546], [8.507, 9.684, 10.807], [2.875, 4.67, 11.904], [3.692, 0.071, 11.309], [8.05, 8.507, 11.819], [5.759, 1.071, 6.099], [3.595, 9.379, 7.696], [1.736, 9.298, 9.979], [5.069, 2.307, 10.806], [9.48, 6.137, 7.319], [1.889, 5.937, 12.023], [8.721, 3.647, 7.67], [3.735, 7.748, 5.687], [10.36, 7.452, 12.612], [0.486, 8.895, 6.062], [8.107, 10.081, 14.189], [8.073, 5.99, 11.907], [1.92, 6.02, 6.867], [4.563, 8.34, 8.5], [8.093, 1.894, 13.572], [1.916, 9.595, 5.618], [5.998, 4.715, 10.572], [0.292, 7.362, 5.493], [3.034, 9.168, 10.913], [8.024, 3.447, 12.998], [8.717, 0.44, 6.194], [3.476, 9.358, 6.068], [0.119, 4.393, 5.911], [10.071, 3.192, 6.905], [6.94, 0.656, 13.796], [9.642, 1.796, 6.192], [0.574, 0.648, 8.693], [1.816, 7.314, 14.469], [9.38, 0.211, 11.732], [3.996, 1.754, 13.234], [8.234, 5.179, 7.806], [8.315, 7.235, 14.233], [5.866, 0.78, 7.695], [6.592, 5.993, 22.011], [10.48, 9.526, 15.003], [4.843, 7.107, 21.72], [3.876, 8.06, 18.14], [6.591, 4.62, 23.483], [4.925, 0.967, 19.334], [1.344, 3.33, 23.111], [6.581, 5.606, 19.844], [3.094, 4.621, 23.482], [10.271, 8.846, 19.159], [8.343, 8.58, 23.107], [9.876, 0.426, 13.597], [1.346, 9.835, 21.524], [1.633, 10.303, 17.335], [8.387, 9.803, 19.337], [3.012, 0.716, 19.88], [3.092, 5.993, 22.009], [3.092, 9.87, 23.483], [10.093, 0.747, 22.007], [10.093, 4.623, 23.484], [3.093, 2.18, 23.538], [6.593, 7.43, 23.536], [4.742, 4.973, 19.178], [1.344, 4.584, 21.527], [2.022, 9.215, 15.732], [6.153, 4.201, 17.357], [4.612, 2.948, 18.988], [2.449, 8.519, 19.525], [5.154, 4.587, 15.337], [8.341, 4.585, 21.528], [8.343, 3.329, 23.111], [5.954, 6.579, 13.875], [10.093, 2.181, 23.535], [3.092, 7.429, 23.534], [4.843, 1.858, 21.721], [10.093, 7.432, 23.535], [7.457, 8.161, 19.378], [2.667, 0.122, 14.46], [7.912, 9.963, 17.229], [8.341, 9.834, 21.523], [5.139, 1.169, 17.344], [10.011, 0.856, 19.783], [0.925, 4.212, 14.361], [1.998, 7.587, 17.243], [8.342, 7.109, 21.72], [3.004, 5.992, 19.751], [5.178, 9.524, 18.508], [8.743, 8.624, 15.914], [3.309, 4.424, 17.425], [6.861, 0.725, 19.869], [1.324, 10.18, 19.279], [6.592, 0.744, 22.01], [7.092, 5.885, 15.872], [8.991, 4.456, 18.25], [10.092, 9.873, 23.477], [1.344, 8.58, 23.107], [4.842, 9.831, 21.526], [1.344, 1.861, 21.72], [8.224, 6.421, 18.968], [1.204, 6.879, 19.094], [4.844, 4.582, 21.525], [6.594, 2.18, 23.537], [6.594, 9.871, 23.482], [4.843, 8.577, 23.109], [4.983, 6.534, 17.907], [8.343, 1.86, 21.719], [3.092, 0.744, 22.011], [4.482, 3.004, 16.774], [1.342, 7.11, 21.718], [5.832, 9.897, 16.559], [10.092, 5.995, 22.011], [4.844, 3.328, 23.109], [0.677, 5.343, 17.724], [9.012, 7.235, 17.225], [6.896, 6.948, 14.886], [1.158, 3.196, 13.418], [9.751, 4.322, 16.077], [2.435, 5.645, 15.926], [6.192, 4.986, 16.265], [9.606, 9.114, 9.773], [9.982, 6.255, 19.92], [3.318, 1.326, 14.373], [5.982, 0.762, 15.047], [10.05, 4.734, 17.358], [3.292, 2.22, 15.4], [6.535, 3.965, 13.306], [9.315, 2.839, 19.487], [0.483, 2.03, 13.593], [10.105, 4.267, 14.793], [9.151, 4.233, 13.819], [4.037, 8.942, 16.253]]}, "structure_after_r2SCAN": {"cell_angstrom": [10.5, 10.5, 29.0], "elements": "O O Si O O O O O O Si Si Si Si O O Si O Si O O O Si Si O O Si O O Si O O O O Si O Si Si O O Si O O O O O O O O Si O O O Si O O O O Si Si Si Si O Si Si O O O O O Si O O Hf O O Hf O Hf Hf O O O Hf Hf O O Hf O Hf O Hf O O O Hf O Hf O O O O O Hf O O O O O O O O O O O O O O O O Hf O O Hf Hf O O O Hf O O Hf Hf O O O Hf O O Hf Hf O Hf Hf Hf O O B B O Hg B O O B O B O O Hg O B O O", "tags": "1100100101001000111011101110101010011110011010010110010101100001001110102121212121212111222222121111122122221112111121111112112222112222122121221111111111111111111", "positions_angstrom": [[1.82, 3.577, 12.212], [4.219, 8.447, 10.086], [0.344, 5.976, 6.389], [9.718, 9.804, 5.578], [3.366, 4.512, 10.298], [4.152, 6.838, 8.076], [7.251, 0.693, 5.462], [8.084, 3.714, 11.364], [0.529, 8.757, 7.697], [4.579, 1.308, 11.83], [0.458, 9.596, 9.069], [3.5, 6.407, 6.649], [5.26, 5.278, 13.673], [6.832, 5.11, 6.939], [0.654, 3.058, 8.121], [5.507, 4.121, 6.808], [7.199, 10.31, 9.921], [8.612, 7.434, 12.611], [8.076, 5.582, 9.338], [6.113, 8.684, 8.082], [3.052, 1.954, 8.939], [4.802, 3.806, 9.896], [7.465, 5.105, 10.737], [4.323, 5.068, 6.192], [6.484, 8.48, 15.476], [1.378, 7.396, 12.788], [3.937, 5.119, 12.813], [5.189, 3.599, 8.316], [1.572, 1.88, 8.655], [5.562, 2.706, 5.936], [2.384, 8.564, 12.233], [8.28, 10.356, 7.666], [6.004, 0.681, 12.357], [6.818, 10.139, 8.349], [4.544, 0.043, 5.546], [8.488, 9.804, 10.785], [2.745, 4.841, 11.762], [3.642, 0.163, 11.212], [7.975, 8.687, 11.815], [5.759, 1.071, 6.099], [3.595, 9.379, 7.696], [1.742, 9.272, 9.938], [4.989, 2.453, 10.765], [9.48, 6.137, 7.319], [1.77, 6.122, 11.853], [8.721, 3.647, 7.67], [3.735, 7.748, 5.687], [10.246, 7.569, 12.548], [0.486, 8.895, 6.062], [7.953, 10.299, 14.098], [7.935, 6.183, 11.843], [1.92, 6.02, 6.867], [4.563, 8.34, 8.5], [7.935, 2.101, 13.53], [1.916, 9.595, 5.618], [5.887, 4.9, 10.495], [0.292, 7.362, 5.493], [3.026, 9.222, 10.898], [7.85, 3.647, 12.97], [8.717, 0.44, 6.194], [3.476, 9.358, 6.068], [0.119, 4.393, 5.911], [10.071, 3.192, 6.905], [6.782, 0.864, 13.746], [9.642, 1.796, 6.192], [0.574, 0.648, 8.693], [1.651, 7.448, 14.393], [9.331, 0.392, 11.653], [3.83, 1.929, 13.101], [8.234, 5.179, 7.806], [8.153, 7.434, 14.188], [5.866, 0.78, 7.695], [6.226, 6.473, 21.834], [10.279, 9.736, 14.902], [4.478, 7.587, 21.543], [3.561, 8.307, 18.078], [6.225, 5.1, 23.306], [4.576, 1.245, 19.18], [0.979, 3.81, 22.934], [6.193, 6.003, 19.679], [2.728, 5.101, 23.305], [9.974, 9.251, 19.005], [7.978, 9.06, 22.93], [9.729, 0.657, 13.534], [0.98, 10.315, 21.347], [1.358, 10.705, 17.156], [8.06, 10.177, 19.202], [2.645, 1.173, 19.714], [2.726, 6.473, 21.831], [2.727, 10.35, 23.306], [9.727, 1.227, 21.83], [9.727, 5.103, 23.306], [2.728, 2.66, 23.36], [6.228, 7.91, 23.359], [4.392, 5.28, 19.04], [0.979, 5.064, 21.35], [1.793, 9.52, 15.661], [5.881, 4.442, 17.259], [4.313, 3.24, 18.829], [2.114, 8.967, 19.379], [4.928, 4.837, 15.227], [7.976, 5.065, 21.351], [7.978, 3.809, 22.933], [5.79, 6.795, 13.768], [9.728, 2.662, 23.358], [2.726, 7.909, 23.356], [4.478, 2.338, 21.543], [9.728, 7.912, 23.358], [7.169, 8.516, 19.184], [2.402, 0.405, 14.323], [7.638, 10.27, 17.084], [7.976, 10.314, 21.346], [4.719, 1.388, 17.18], [9.67, 1.268, 19.598], [0.748, 4.476, 14.162], [1.68, 7.971, 17.124], [7.977, 7.589, 21.542], [2.722, 6.499, 19.537], [4.877, 9.776, 18.406], [8.513, 8.908, 15.824], [2.982, 4.666, 17.296], [6.525, 1.112, 19.675], [1.017, 10.609, 19.114], [6.227, 1.224, 21.833], [6.848, 6.151, 15.828], [8.72, 4.838, 18.065], [9.727, 10.353, 23.299], [0.978, 9.06, 22.93], [4.477, 10.311, 21.349], [0.979, 2.341, 21.543], [7.858, 6.735, 18.802], [0.806, 7.361, 18.969], [4.478, 5.062, 21.348], [6.228, 2.66, 23.359], [6.228, 10.351, 23.305], [4.478, 9.057, 22.932], [4.654, 6.781, 17.69], [7.977, 2.34, 21.542], [2.727, 1.224, 21.834], [4.194, 3.273, 16.649], [0.977, 7.59, 21.541], [5.547, 10.137, 16.471], [9.726, 6.475, 21.834], [4.478, 3.809, 22.932], [0.432, 5.748, 17.671], [8.783, 7.525, 17.114], [6.69, 7.19, 14.814], [0.978, 3.436, 13.267], [9.684, 4.627, 15.972], [2.225, 5.955, 15.864], [5.938, 5.241, 16.182], [9.596, 9.172, 9.79], [9.599, 6.688, 19.762], [3.082, 1.592, 14.227], [5.815, 1.017, 14.979], [9.841, 5.124, 17.246], [3.033, 2.54, 15.195], [6.358, 4.165, 13.249], [9.04, 3.173, 19.166], [0.29, 2.284, 13.453], [9.963, 4.53, 14.677], [8.945, 4.475, 13.772], [3.778, 9.181, 16.152]]}, "run_times": ["melt and quench of 2 cells with the learned potential PET-MAD, 64 runs (163 atoms): 2,008 to 6,392 s each on 4 vCPUs (AMD EPYC, Intel Xeon).", "r²SCAN relaxation, 120 runs (163 atoms): 135 to 1,587 s each on 16 vCPUs (AMD EPYC, Intel Xeon).", "HSE06 single point, 3 runs (163 atoms): 745 to 1,022 s each on 16 vCPUs (Intel Xeon)."]}